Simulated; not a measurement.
{"formula": "Hf3Co8Au", "space_group": "P3m1", "property": "Bader charges", "method": {"name": "r²SCAN, with Bader's analysis of the density", "program": "our DFT code", "known_error": "In our tests on over 100 crystals, our DFT code's and VASP's mean charges of an element differed by 0.01 e in the median, and by about 0.3 e at most, in perchlorates, where our DFT code's match a calculation with all the electrons."}, "notes": ["Sites are numbered by element in the order of the structure's list, and are given only where an element's atoms differ by 0.05 e or more.", "A Bader charge is not an oxidation state: in a salt it's usually smaller, and in an alloy it also counts how the atoms share the space.", "Our own script averages the atoms' charges, and gives any maximum of the density on a bond between two like atoms of a non-metal or metalloid to those atoms.", "Electrons between the atoms, as in an electride, count as an atom's unless the density has a maximum there.", "The values leave out spin–orbit coupling.", "The remaining notes are on the crystal's structure and ground state.", "r²SCAN puts the magnetic metals Cr, Fe and Co too low in energy beside many of their compounds, so one that has been made can seem unstable, most of all where that element is among its competing phases.", "r²SCAN can give a metal moments that are too large, or that the real one lacks, and can choose the wrong order."], "structure": {"cell": {"a": 4.836, "c": 7.964}, "sites": [["Hf", "1a", 0, 0, 0], ["Hf", "1a", 0, 0, 0.3835], ["Hf", "1b", "1/3", "2/3", 0.5323], ["Co", "1c", "2/3", "1/3", 0.4474], ["Co", "1c", "2/3", "1/3", 0.9548], ["Co", "3d", 0.4971, 0.5029, 0.2025], ["Co", "3d", 0.8319, 0.1681, 0.6976], ["Au", "1b", "1/3", "2/3", 0.8936]], "relaxed_in": "r²SCAN", "starting_structure": "a calculated one from the Alexandria database"}, "values": {"mean_charges_e": {"Hf": 1.54, "Co": -0.46, "Au": -0.94}, "charges_of_unlike_sites_e": {"Hf1": 1.64, "Hf2": 1.46, "Hf3": 1.5, "Co1": -0.59, "Co2": -0.24, "Co3": -0.53, "Co4": -0.41}, "mean_basin_volumes_Å3": {"Hf": 13.2, "Co": 12.8, "Au": 19.5}}, "ground_state": {"method": "r²SCAN", "program": "our DFT code", "energy_above_hull_meV_per_atom": 35, "magnetic_order": "ferromagnetic"}, "run_times": {"this_property": ["Our DFT code, r²SCAN single point with Bader charges (12 atoms, 800 k-points, spin-polarised): 2.2 min on 16 vCPUs (AMD EPYC)."]}}